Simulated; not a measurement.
{"formula": "RbCO2N5", "space_group": "Cc", "property": "elastic stiffness", "method": {"name": "r²SCAN, from the stresses under strains of about 1% with the atoms relaxed, at 0 K", "program": "dft", "known_error": "In our tests of r²SCAN on semiconductors and insulators without moments, the bulk modulus was typically 6% from the measured one (167 crystals), and the shear modulus 4%, mostly too high (57)."}, "notes": ["The constants are the independent ones, in Voigt's notation, with x along a and y in the plane of a and b.", "The first three moduli are a polycrystal's, as Hill's means of Reuss's and Voigt's bounds, and they give the sound speeds and the Debye temperature. The hydrostatic bulk modulus is a single crystal's, in the limit of zero pressure. The minimum conductivity is Cahill's estimate of what vibrations alone would carry in the same solid fully disordered, at high temperature, and isn't the crystal's.", "An elastically stable crystal can still have unstable vibrations.", "The remaining notes are on the crystal's structure and ground state.", "The gap in r²SCAN is typically 20 to 30% too narrow, by our tests."], "structure": {"cell": {"a": 12.038, "b": 5.159, "c": 8.805, "beta": 93.95}, "sites": [["Rb", "4a", 0, 0.0562, 0], ["C", "4a", 0.2489, 0.263, 0.7807], ["O", "4a", 0.2253, 0.0967, 0.4252], ["O", "4a", 0.3926, 0.0491, 0.9061], ["N", "4a", 0.1396, 0.4981, 0.1514], ["N", "4a", 0.1413, 0.2935, 0.7396], ["N", "4a", 0.2429, 0.4096, 0.1416], ["N", "4a", 0.2911, 0.0585, 0.8769], ["N", "4a", 0.314, 0.4417, 0.7235]], "relaxed_in": "r²SCAN", "starting_structure": "a measured one from the Crystallography Open Database"}, "values": {"bulk_modulus_GPa": 15.2, "shear_modulus_GPa": 7.6, "young_modulus_GPa": 19.6, "poisson_ratio": 0.29, "elastically_stable": true, "elastic_constants_GPa": {"C11": 30.4, "C12": 12.7, "C13": 10.4, "C22": 21.6, "C23": 11.7, "C33": 19.4, "C44": 13.8, "C55": 9.8, "C66": 7.1, "C15": 1.2, "C25": 4.2, "C35": 0.1, "C46": 3.8}, "density_g_per_cm3": 2.43, "hydrostatic_bulk_modulus_GPa": 14.8, "bulk_modulus_bounds_GPa": [14.8, 15.7], "shear_modulus_bounds_GPa": [6.6, 8.6], "universal_anisotropy_index": 1.5, "bulk_over_shear_modulus": 2.0, "young_moduli_along_x_y_z_GPa": [21.9, 11.4, 12.1], "linear_compressibilities_along_x_y_z_per_TPa": [12.7, 25.3, 29.5], "longitudinal_sound_speed_km_per_s": 3.23, "transverse_sound_speed_km_per_s": 1.77, "mean_sound_speed_km_per_s": 1.97, "debye_temperature_K": 237, "minimum_lattice_thermal_conductivity_W_per_m_K": 0.62}, "ground_state": {"method": "r²SCAN", "program": "dft", "energy_above_hull_meV_per_atom": 626, "magnetic_order": "none"}, "run_times": {"this_property": ["r²SCAN relaxation in a fixed cell for the elastic constants, 8 runs (18 atoms, 72 k-points): from 37 s (4 steps) to 7.7 min (8 steps) on 4 vCPUs, summing to 16 min.", "r²SCAN relaxation in a fixed cell for the elastic constants (18 atoms, 72 k-points, 8 steps): 5 s on one H100 GPU.", "Together these used 63 vCPU-minutes and 5 s of an H100."]}}